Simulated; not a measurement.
{"film": "hydrogenated amorphous silicon carbonitride (SiCN:H) with 21% H", "guest": "Sc", "method": "Plane-wave PAW DFT in our DFT code, at Γ, in fixed periodic cells with one added atom of the guest. Many starts were proposed by a learned potential, and r²SCAN found every structure here, with a cutoff of 330 eV, coarse grids and a held total spin. Energies are single points at those structures, with a free spin and the program's search for lower electronic states, in r²SCAN, r²SCAN+rVV10 and PBEsol at 570 eV, and in HSE06 and DD-PBE0 at 510 eV. (The cutoffs are smooth, and the program's warnings quote their upper ends, 10% higher.) Another method may prefer another site, spin or path than r²SCAN's. DD-PBE0 is PBE0 with 1/ε∞ of exact exchange, here 0.23. A full shell with a wide gap was tested for a magnetic state only in r²SCAN. There is no spin–orbit coupling, and no thermal or zero-point term. A cell's highest filled and lowest empty Kohn–Sham levels are given where they lie at the guest, shifted for its images, which can put them outside the gap.", "cells": "The film is modelled by 5 periodic cells, with no surface, which were chosen from 12 for a low energy and a wide gap. Each was built from chosen groups, with no dangling bond, by Wooten, Winer and Weaire's bond switching on our own rough springs, at a chosen 2.35 g/cm³, so its chemistry is assumed, and a deposited film has more defects. The learned potential PET-MAD-S 1.6 then relaxed each, with or without a brief anneal, and kept whichever of 60 or more local disturbances lowered it, and r²SCAN+rVV10 relaxed it to zero stress. This record uses 2 of them. Once relaxed, the first has one twofold N.", "check_against_measurements": "We found no measured energy of solution or charge level to check these against. Ten ions' bonds in silica, two silicate glasses and As₂Se₃ were a mean of 3.7% from those in X-ray absorption, and mostly too long, which missed our mark of 3%. The measured ions have compensating charges nearby, which these lack, and six are in a glass of another composition.", "known_errors": "Cells scatter by a median 0.14 eV, and in 10 trials another seed's first search moved the stablest energy by a mean of 0.15 eV (each about 6% of a typical one), and at worst by 0.65 eV. In cells four times as large, 9 energies at charge +1 moved by a mean of 0.02 eV (about 1%), 16 at +2 by 0.10 eV (2%), and 10 at higher charges by 0.25 eV (5%), and at worst by 0.53 eV. About a tenth of charged sites have a potential that is centred away from the guest, and can be further off. VASP's r²SCAN, at the same structures, differed from 21 energies of solution by a mean of 0.04 eV (1.5%). A search twice as hard found a site over 0.1 eV lower for 16 of 81 charges, and ended that much higher for 3. Real films have rarer and deeper sites, and other defects, than a few small cells do, and their density may differ.", "film_alone": {"atoms_in_a_cell": {"Si": 46, "N": 32, "C": 26, "H": 28}, "density_g_per_cm3": 2.51, "r²SCAN_permittivity_at_Γ_as_a_median_of_three_cells": {"static": 7.48, "optical": 4.29}, "gap_at_Γ_eV": {"r²SCAN": 3.16, "r²SCAN+rVV10": 3.14, "PBEsol": 2.68, "HSE06": 3.91, "DD-PBE0": 4.5}, "flaws_summed_over_these_cells": {"N with 2 bonds": 1, "C with 5 bonds": 1, "Si with 5 bonds": 1, "N with 4 bonds": 1}}, "definitions": "An energy of solution is that of moving one atom from its own crystal (hcp Sc, relaxed in each semilocal method on a dense mesh), or from the vacuum, to the lowest site found in a cell. Any electrons go to or from the middle of that method's gap. A real contact sets another Fermi level, and each eV higher adds the charge × 1 eV, so a negative energy needn't mean that the metal dissolves. A charge is the whole cell's, and needn't be the guest's oxidation state. Its images are corrected by Kumagai and Oba's scheme. Charges from 0 to +3 were tried. A learned potential relaxed over 100 starts in a cell, in its voids and its bonds, and at each charge r²SCAN relaxed the lowest few and some others. The guest replaces no atom, so a slow reaction with the film could end lower. A charge has values only if r²SCAN leaves no loose electron, hole or spin in the film in at least half of the cells, though the film's own bonds may take up or give a pair of electrons. A level under 0 or over the gap lies in a band. Two of the film's atoms count as bonded up to 0.33 Å over their covalent radii's sum, unless both are Si, Ge, B or P and they share two or more N, O or C neighbours. A bond is listed as broken or made only if their distance also changes by over 0.5 Å, and a metal's contacts with metals, Si or Ge aren't listed.", "stablest_charge_at_mid-gap": {"r²SCAN": "+1", "r²SCAN+rVV10": "+1", "PBEsol": "+1", "HSE06": "+1", "DD-PBE0": "+1"}, "its_mean_energy_of_solution_eV": {"from_its_crystal": {"r²SCAN": -3.54, "r²SCAN+rVV10": -3.68, "PBEsol": -3.21}, "from_the_free_atom": {"r²SCAN": -7.55, "r²SCAN+rVV10": -7.88, "PBEsol": -7.74, "HSE06": -7.09, "DD-PBE0": -7.11}}, "references'_moments_μB": {"the_free_atom": 1.0, "an_atom_of_its_crystal": {"r²SCAN": 0.7, "r²SCAN+rVV10": 0.7, "PBEsol": 0.0}}, "mean_charge_levels_over_the_valence_edge_eV": {"r²SCAN": {"+1/0": 1.68}, "r²SCAN+rVV10": {"+3/+1": -0.18, "+1/0": 1.66}, "PBEsol": {"+3/+1": -0.14, "+1/0": 1.55}, "HSE06": {"+3/+1": 0.35, "+1/0": 2.29}, "DD-PBE0": {"+3/+1": 0.66, "+1/0": 2.58}}, "methods_agree_on": {"the_stablest_charge": true, "the_sign_from_its_crystal": true, "the_sign_from_the_free_atom": true}, "by_charge": {"0": {"mean_from_its_crystal_eV": {"r²SCAN": -3.44, "r²SCAN+rVV10": -3.59, "PBEsol": -3.0}, "mean_from_the_free_atom_eV": {"r²SCAN": -7.45, "r²SCAN+rVV10": -7.79, "PBEsol": -7.53, "HSE06": -6.75, "DD-PBE0": -6.78}, "r²SCAN_lowest_sites": {"cell 1": {"from_its_crystal_eV": -4.41, "film's_bonds_changed": {"broken": {"Si–N": 6, "Si–H": 1, "Si–C": 2}, "made": {"Si–N": 3, "Si–Si": 2, "Si–C": 1, "C–H": 1}}, "neighbours_Å": "N 1.99, N 2.14, N 2.21, N 2.28, C 2.39, N 2.60", "cell's_moment_μB": 1.0, "atoms_within_3.6_Å_of_the_guest_xyz": "N 1.65 -1.03 0.41; N -1.39 0.23 1.62; N 1.03 1.01 -1.68; N -0.72 -2.14 0.33; C -1.55 -0.15 -1.82; N 1.95 1.51 0.82; Si -0.47 1.46 -2.17; Si 0.89 -2.53 0.38; Si -1.82 -1.89 -0.86; Si 2.28 -0.04 1.59; Si -0.32 0.60 2.86; Si 2.21 1.91 -0.91; Si -2.99 -0.08 1.08; H 1.82 2.31 1.42; H -0.08 3.10 1.14; N 1.35 -0.12 3.04; H 2.81 -0.97 -1.50; N -1.03 2.91 -1.32; H -0.07 2.04 2.79; N -3.40 1.15 -0.09"}, "cell 2": {"from_its_crystal_eV": -2.47, "film's_bonds_changed": {"broken": {"Si–N": 3, "N–H": 1}, "made": {"Si–N": 1, "Si–H": 1}}, "neighbours_Å": "H 1.94, H 2.07, N 2.12, N 2.19, N 2.21, Si 3.11", "guest's_Bader_charge_e": 1.81, "cell's_moment_μB": 1.0, "highest_filled_level": {"over_the_film's_valence_edge_eV": 1.24, "share_on_the_guest": 0.13}, "lowest_empty_level": {"over_the_film's_valence_edge_eV": 2.3, "share_on_the_guest": 0.23}, "atoms_within_3.6_Å_of_the_guest_xyz": "H 0.52 1.29 1.35; H 0.14 1.87 -0.87; N -0.35 -0.26 -2.07; N -1.50 -1.35 0.84; N 1.03 -1.95 -0.13; Si 0.03 1.39 -2.30; Si 0.69 0.34 2.60; Si -0.68 -2.63 0.03; H -2.12 1.76 -0.11; H -1.00 2.33 1.17; C 2.65 -0.18 1.37; Si 1.93 -1.85 1.44; Si 3.06 0.50 -0.25; C -1.94 2.51 0.66; C 0.79 -1.65 2.78; Si -0.29 -1.86 -2.78; C -1.02 0.38 3.18; Si -1.98 -1.11 2.51; Si 2.26 -2.32 -1.33; N 3.16 -0.81 -1.39; N 1.75 1.33 -2.81; H -3.09 0.78 -1.61"}}}, "+1": {"mean_from_its_crystal_eV": {"r²SCAN": -3.54, "r²SCAN+rVV10": -3.68, "PBEsol": -3.21}, "mean_from_the_free_atom_eV": {"r²SCAN": -7.55, "r²SCAN+rVV10": -7.88, "PBEsol": -7.74, "HSE06": -7.09, "DD-PBE0": -7.11}, "r²SCAN_lowest_sites": {"cell 1": {"from_its_crystal_eV": -4.46, "charge_correction_in_that_eV": 0.18, "film's_bonds_changed": {"broken": {"Si–N": 6, "Si–H": 1, "Si–C": 2}, "made": {"Si–N": 3, "Si–Si": 2, "Si–C": 1, "C–H": 1}}, "neighbours_Å": "N 2.00, N 2.14, N 2.22, N 2.25, C 2.42, N 2.65", "cell's_moment_μB": 0, "atoms_within_3.6_Å_of_the_guest_xyz": "N 1.68 -1.01 0.39; N -1.37 0.24 1.62; N 1.03 1.01 -1.68; N -0.69 -2.11 0.32; C -1.57 -0.14 -1.83; N 2.01 1.52 0.81; Si -0.47 1.46 -2.18; Si 0.92 -2.51 0.37; Si -1.80 -1.89 -0.86; Si 2.30 -0.03 1.59; Si -0.31 0.61 2.86; Si 2.20 1.91 -0.92; Si -2.97 -0.07 1.10; H -0.07 3.08 1.11; N 1.36 -0.12 3.02; H 1.90 2.34 1.41; N -1.03 2.91 -1.34; H 2.87 -0.96 -1.51; H -0.05 2.06 2.78; N -3.27 -1.48 -0.07"}, "cell 2": {"from_its_crystal_eV": -2.62, "charge_correction_in_that_eV": 0.27, "film's_bonds_changed": {"broken": {"Si–N": 3, "Si–C": 1, "N–H": 1}, "made": {"Si–N": 1, "Si–H": 1}}, "neighbours_Å": "H 1.95, N 2.06, N 2.07, H 2.10, N 2.25, H 2.60", "guest's_Bader_charge_e": 1.89, "cell's_moment_μB": 0, "lowest_empty_level": {"over_the_film's_valence_edge_eV": 1.84, "share_on_the_guest": 0.43}, "atoms_within_3.6_Å_of_the_guest_xyz": "H 0.90 1.10 1.34; N -0.13 -0.19 -2.05; N -1.31 -1.37 0.85; H 0.43 1.89 -0.81; N 1.28 -1.84 -0.14; H -1.83 1.84 -0.11; Si -0.41 -2.62 0.03; Si 0.33 1.46 -2.27; H -0.67 2.39 1.17; Si 0.89 0.39 2.68; C -1.62 2.57 0.67; Si 2.24 -1.75 1.40; Si -1.75 -1.08 2.55; Si -0.05 -1.79 -2.77; C 1.09 -1.52 2.74; H -2.75 0.84 -1.66; C -0.80 0.43 3.20; C 3.14 -0.16 1.30"}}}, "+2": {"mean_from_its_crystal_eV": {"r²SCAN": -1.61, "r²SCAN+rVV10": -1.77, "PBEsol": -1.36}, "mean_from_the_free_atom_eV": {"r²SCAN": -5.62, "r²SCAN+rVV10": -5.97, "PBEsol": -5.89, "HSE06": -5.2, "DD-PBE0": -5.22}, "r²SCAN_lowest_sites": {"cell 1": {"from_its_crystal_eV": -2.62, "charge_correction_in_that_eV": 0.74, "film's_bonds_changed": {"broken": {"Si–N": 6, "Si–H": 1, "Si–C": 2}, "made": {"Si–N": 3, "Si–Si": 2, "Si–C": 1, "C–H": 1}}, "neighbours_Å": "N 2.06, N 2.11, N 2.20, N 2.25, C 2.42, N 2.58", "cell's_moment_μB": 1.0, "guest's_Hirshfeld_moment_μB": 0.02, "atoms_within_3.6_Å_of_the_guest_xyz": "N 1.70 -1.08 0.44; N -1.38 0.23 1.59; N 1.03 0.96 -1.70; N -0.71 -2.12 0.29; C -1.58 -0.16 -1.84; N 1.97 1.47 0.78; Si 0.87 -2.51 0.27; Si -0.47 1.44 -2.20; Si -1.83 -1.90 -0.90; Si 2.31 -0.04 1.60; Si -0.32 0.61 2.85; Si 2.20 1.89 -0.95; Si -2.99 -0.08 1.08; H 1.80 2.28 1.37; H -0.07 3.07 1.09; N 1.35 -0.11 3.02; N -1.03 2.89 -1.36; H 2.87 -0.97 -1.54; H -0.07 2.06 2.76"}, "cell 2": {"from_its_crystal_eV": -0.61, "charge_correction_in_that_eV": 0.9, "film's_bonds_changed": {"broken": {"Si–N": 3, "Si–C": 1, "N–H": 1}, "made": {"Si–N": 1, "Si–H": 1}}, "neighbours_Å": "H 1.98, N 2.04, N 2.04, H 2.12, N 2.38, H 2.43", "guest's_Bader_charge_e": 1.9, "cell's_moment_μB": 1.0, "guest's_Hirshfeld_moment_μB": 0.01, "atoms_within_3.6_Å_of_the_guest_xyz": "H 1.33 0.76 1.26; N -1.12 -1.47 0.86; N 0.06 -0.25 -2.03; H 0.66 1.84 -0.82; N 1.50 -1.85 -0.11; H -1.62 1.80 -0.14; H -0.42 2.32 1.14; Si -0.17 -2.68 0.04; Si 0.55 1.39 -2.27; C -1.38 2.49 0.67; Si 1.11 0.26 2.70; H -2.53 0.76 -1.69; Si -1.54 -1.17 2.56; C -0.57 0.36 3.16; Si 0.16 -1.86 -2.76; Si 2.45 -1.87 1.41; C 1.34 -1.61 2.77"}}}, "+3": {"mean_from_its_crystal_eV": {"r²SCAN+rVV10": -0.18, "PBEsol": -0.25}, "mean_from_the_free_atom_eV": {"r²SCAN+rVV10": -4.38, "PBEsol": -4.78, "HSE06": -3.88, "DD-PBE0": -3.92}, "r²SCAN_lowest_sites": {"cell 1": {"charge_correction_in_that_eV": 2.01, "film's_bonds_changed": {"broken": {"Si–N": 4, "Si–H": 1, "Si–C": 2}, "made": {"Si–N": 2, "Si–Si": 1, "Si–C": 1, "C–H": 1}}, "neighbours_Å": "N 2.05, N 2.09, N 2.21, H 2.23, N 2.30, N 2.56, C 2.75", "cell's_moment_μB": 0, "lowest_empty_level": {"over_the_film's_valence_edge_eV": 1.02, "share_on_the_guest": 0.24}, "atoms_within_3.6_Å_of_the_guest_xyz": "N 0.36 -0.02 2.02; N 0.16 2.01 -0.55; N -0.65 -0.88 -1.92; H 2.16 0.20 -0.50; N 0.45 -2.25 0.20; C 2.11 -0.55 -1.30; N -1.75 -1.38 1.27; Si -1.25 -0.28 2.34; C -2.53 0.87 -0.67; Si -0.89 -2.50 -0.97; Si 0.85 -0.55 -2.72; Si -1.42 2.46 -0.90; Si -2.89 -0.83 0.19; Si -1.97 0.31 -2.31; Si 2.09 -2.24 -0.45; Si 1.24 1.24 2.79; Si 1.27 3.06 0.19; Si 1.35 -2.54 1.87; N 1.21 2.75 1.94; H 3.08 -0.52 -1.78"}, "cell 2": {"from_its_crystal_eV": 0.3, "charge_correction_in_that_eV": 1.86, "film's_bonds_changed": {"broken": {"Si–N": 2, "Si–H": 1, "Si–C": 1}, "made": {"Si–C": 1, "N–H": 1}}, "neighbours_Å": "N 1.99, N 2.31, H 2.35, N 2.36, N 2.37, N 2.37, H 2.38, N 2.72", "guest's_Bader_charge_e": 2.03, "cell's_moment_μB": 0, "lowest_empty_level": {"over_the_film's_valence_edge_eV": 1.39, "share_on_the_guest": 0.72}, "atoms_within_3.6_Å_of_the_guest_xyz": "N 0.57 -0.63 1.80; N -1.74 1.51 0.20; H 0.29 1.60 -1.70; N -1.10 -2.05 -0.44; N 2.09 -0.65 -0.91; N 1.20 1.65 -1.21; H 2.38 -0.11 -0.08; H -1.59 1.73 1.20; H 0.59 0.00 2.60; N -0.80 0.16 -2.60; Si -0.98 -1.58 -2.18; Si 2.19 0.56 -2.23; Si 0.85 -2.29 2.21; Si -3.38 0.56 0.17; Si -0.37 -3.51 0.37"}}}}, "doubts": ["Some of these results are doubtful; see the notes after them."], "notes_on_the_results": {"doubts": ["At charge 0 in cell 1, in r²SCAN, r²SCAN+rVV10, PBEsol, HSE06 and DD-PBE0, much of the spin lies in the film, away from the guest.", "At charge 0 in cell 1, the guest binds to or undoes a flaw of the cell's own (C with 5 bonds, N with 2 bonds), which may hold some of the charge, and may be rarer in a real film.", "At charge 0 in cell 1, the film ends 0.66 eV lower in r²SCAN once the guest is taken out again, and that gain isn't counted.", "At charge 0 in cell 2, the guest binds to or undoes a flaw of the cell's own (N with 4 bonds, Si with 5 bonds), which may hold some of the charge, and may be rarer in a real film.", "At charge +1 in cell 1, the guest binds to or undoes a flaw of the cell's own (N with 2 bonds), which may hold some of the charge, and may be rarer in a real film.", "At charge +1 in cell 1, the film ends 0.66 eV lower in r²SCAN once the guest is taken out again, and that gain isn't counted.", "At charge +1 in cell 2, the guest binds to or undoes a flaw of the cell's own (N with 4 bonds, Si with 5 bonds), which may hold some of the charge, and may be rarer in a real film.", "At charge +2 in cell 1, in r²SCAN, r²SCAN+rVV10, PBEsol, HSE06 and DD-PBE0, a hole lies in the film, or in a new bond between its anions.", "At charge +2 in cell 1, the guest binds to or undoes a flaw of the cell's own (N with 2 bonds), which may hold some of the charge, and may be rarer in a real film.", "At charge +2 in cell 1, the film ends 0.66 eV lower in r²SCAN once the guest is taken out again, and that gain isn't counted.", "At charge +2 in cell 2, the guest binds to or undoes a flaw of the cell's own (N with 4 bonds, Si with 5 bonds), which may hold some of the charge, and may be rarer in a real film.", "At charge +3 in cell 1, the guest binds to or undoes a flaw of the cell's own (N with 2 bonds), which may hold some of the charge, and may be rarer in a real film.", "At charge +3 in cell 1, the film ends 1.03 eV lower in r²SCAN once the guest is taken out again, and that gain isn't counted."]}, "run_times": ["the guest's starting places, by geometry alone, 2 runs: 11 to 18 s each on 4 vCPUs (AMD EPYC 9755).", "relaxations with a learned potential, and not DFT, 16 runs (133 atoms): 6 to 38 s each on one shared H100.", "relaxations at each charge, in r²SCAN at the searches' cutoff, in our DFT code, 2 runs (133 atoms): 140 to 164 s each on one H100.", "relaxations at each charge, in r²SCAN at the searches' cutoff, in our DFT code, 2 runs (133 atoms): 524 to 636 s each on 4 vCPUs (AMD EPYC 9755).", "single points in r²SCAN, then r²SCAN+rVV10, then PBEsol, with the search for lower states, in our DFT code, 10 runs (132 to 133 atoms): 62 to 285 s each on 8 vCPUs (AMD EPYC, AMD EPYC 9755).", "single points in HSE06, then DD-PBE0, with the search for lower states, in our DFT code, 2 runs (132 atoms): 12 s each on one H200.", "relaxations of the film with the guest taken out, in r²SCAN at the searches' cutoff, in our DFT code, 3 runs (132 atoms): 77 to 367 s each on 4 vCPUs (AMD EPYC 9755).", "single points in r²SCAN, with the search for lower states, in our DFT code, 3 runs (132 atoms): 41 to 1,178 s each on 8 vCPUs (AMD EPYC 9755).", "single points in HSE06, then DD-PBE0, with the search for lower states, in our DFT code, 8 runs (133 atoms): 14 to 52 s each on one H100.", "the free atom in r²SCAN, in our DFT code (1 atoms): 70 s on 8 vCPUs (AMD EPYC).", "the free atom in r²SCAN+rVV10, in our DFT code (1 atoms): 98 s on 8 vCPUs (AMD EPYC).", "the free atom in PBEsol, in our DFT code (1 atoms): 54 s on 8 vCPUs (AMD EPYC).", "the free atom in HSE06, in our DFT code (1 atoms): 101 s on 8 vCPUs (AMD EPYC).", "the free atom in DD-PBE0, in our DFT code (1 atoms): 98 s on 8 vCPUs (AMD EPYC 9755).", "the guest's own crystal, relaxed in r²SCAN, in our DFT code (2 atoms): 36 s on 8 vCPUs (AMD EPYC).", "the guest's own crystal, relaxed in r²SCAN+rVV10, in our DFT code (2 atoms): 35 s on 8 vCPUs (AMD EPYC).", "the guest's own crystal, relaxed in PBEsol, in our DFT code (2 atoms): 18 s on 8 vCPUs (AMD EPYC)."]}